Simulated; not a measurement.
{"material": "amorphous B₀.₈Ti₀.₂O₁.₆ on 4H-SiC", "family": "amorphous insulators on GaN and silicon carbide", "design": {"channel": "4H-SiC", "host": "B", "guest": "Ti", "share": 0.2, "nitrogen": 0}, "what": "one periodic stack of amorphous B₀.₈Ti₀.₂O₁.₆ and 4H-SiC(0001), with two interfaces", "formula": "Ti9B36C120H24O84Si120", "method": "Quenched from the melt with the learned potential PET-MAD, and partly relaxed in r²SCAN with the channel's inner planes held. The barriers use this stack's line-up, HSE06 edges for the channel, and dielectric-dependent PBE0 edges for the vibrating glass. The channel is two mirrored halves, whose backs are capped with hydrogen and face each other across a gap.", "check_against_measurements": {"summary": "Barriers for holes were compared with 18 photoemission values from three groups, mostly of simple oxides on GaN. A change of insulator within one group's values was 0.63 eV off, against 1.03 eV for predicting no change, but among the metal oxides alone it was hardly better than predicting no change. Barriers for electrons failed the same check (1.6 eV off, no better than no change), and oxynitrides, the interface's own dipole and the other properties are unchecked.", "properties": {"barrier for holes": {"bar": "missed, with an error in a change of 0.63 eV, where 0.5 was allowed and predicting no change gives 1.03", "least_change_taken_as_resolved": "0.65 eV"}}, "failed": {"barrier for electrons": "an error in a change of 1.63 eV, against a bar of 0.50 and 1.60 for predicting no change"}}, "known_limit": "Against 12 measured cases on GaN and SiC, ten of this method's conduction edges were within about 0.8 eV, as often high as low. MgO's was about 3 eV too low, and that of an oxide of Al and Ti 1.5 eV too high. So a change in the barrier for electrons between insulators was no better than predicting none.", "caveats": ["By our own rule, a cell is partly crystallised if its cations' strongest Bragg peak is over half a perfect crystal's. Glassy ones have 0.15 to 0.4 of it, and some lie between.", "The hybrid's gaps of these glasses can miss those of real films by about 2 eV either way. Silica's is 9.9 eV against a measured 8.9 (Afanas'ev and Stesmans, 2000), and MgO's barriers on GaN are 2.3 eV for holes and 0.1 for electrons, against a measured 1.2 and 2.8 (Supardan and colleagues, 2019)."], "quench_ps": 14.1, "partly_crystallised": false, "strongest_bragg_peak_of_the_cations": 0.206, "barriers_ev": {"electrons": 0.708, "holes": 3.543}, "r2scan_gap_at_one_k_point_ev": 1.864, "largest_force_left_ev_angstrom": 0.164, "structure_from_learned_potential": {"lattice_angstrom": [[9.228, 5.328, 0.0], [-9.228, 5.328, 0.0], [0.0, 0.0, 46.283]], "sites_fractional": [["Si", 0.9891, 0.4946, 0.5934], ["Si", 0.1623, 0.8328, 0.5945], ["Si", 0.9933, 0.0017, 0.5906], ["Si", 0.1671, 0.3313, 0.5917], ["Si", 0.3335, 0.6696, 0.5915], ["Si", 0.3266, 0.1678, 0.5922], ["Si", 0.5006, 0.5027, 0.5918], ["Si", 0.6625, 0.8289, 0.5907], ["Si", 0.4958, 0.9942, 0.5912], ["Si", 0.6664, 0.3341, 0.5914], ["Si", 0.8279, 0.6666, 0.5913], ["Si", 0.8309, 0.16, 0.592], ["C", 0.1606, 0.6641, 0.5805], ["C", 0.3294, 0.9998, 0.5798], ["C", 0.1625, 0.1652, 0.5771], ["C", 0.332, 0.501, 0.579], ["C", 0.4981, 0.8318, 0.5768], ["C", 0.4974, 0.3325, 0.5793], ["C", 0.664, 0.6651, 0.5768], ["C", 0.8272, 0.9963, 0.5768], ["C", 0.6646, 0.1645, 0.5794], ["C", 0.8305, 0.5009, 0.5777], ["C", 0.998, 0.8342, 0.5796], ["C", 0.9979, 0.3318, 0.5798], ["Si", 0.1651, 0.6662, 0.5386], ["Si", 0.3321, 0.9997, 0.5383], ["Si", 0.1659, 0.1663, 0.5371], ["Si", 0.3333, 0.5005, 0.5379], ["Si", 0.5, 0.833, 0.537], ["Si", 0.4996, 0.3333, 0.538], ["Si", 0.6662, 0.6663, 0.537], ["Si", 0.8321, 0.9993, 0.537], ["Si", 0.6664, 0.166, 0.538], ["Si", 0.8331, 0.5004, 0.5375], ["Si", 0.0, 0.8335, 0.5381], ["Si", 0.9997, 0.3332, 0.5382], ["C", 0.1667, 0.5, 0.5242], ["C", 0.3333, 0.8333, 0.5242], ["C", 0.1667, 1.0, 0.5242], ["C", 0.3333, 0.3333, 0.5242], ["C", 0.5, 0.6667, 0.5242], ["C", 0.5, 0.1667, 0.5242], ["C", 0.6667, 0.5, 0.5242], ["C", 0.8333, 0.8333, 0.5242], ["C", 0.6667, 1.0, 0.5242], ["C", 0.8333, 0.3333, 0.5242], ["C", 0.0, 0.6667, 0.5242], ["C", 0.0, 0.1667, 0.5242], ["Si", 0.1667, 0.5, 0.4833], ["Si", 0.3333, 0.8333, 0.4833], ["Si", 0.1667, 1.0, 0.4833], ["Si", 0.3333, 0.3333, 0.4833], ["Si", 0.5, 0.6667, 0.4833], ["Si", 0.5, 0.1667, 0.4833], ["Si", 0.6667, 0.5, 0.4833], ["Si", 0.8333, 0.8333, 0.4833], ["Si", 0.6667, 1.0, 0.4833], ["Si", 0.8333, 0.3333, 0.4833], ["Si", 0.0, 0.6667, 0.4833], ["Si", 0.0, 0.1667, 0.4833], ["C", 0.1667, 0.6667, 0.4697], ["C", 0.3333, 0.0, 0.4697], ["C", 0.1667, 0.1667, 0.4697], ["C", 0.3333, 0.5, 0.4697], ["C", 0.5, 0.8333, 0.4697], ["C", 0.5, 0.3333, 0.4697], ["C", 0.6667, 0.6667, 0.4697], ["C", 0.8333, 0.0, 0.4697], ["C", 0.6667, 0.1667, 0.4697], ["C", 0.8333, 0.5, 0.4697], ["C", 0.0, 0.8333, 0.4697], ["C", 0.0, 0.3333, 0.4697], ["Si", 0.1667, 0.6667, 0.4289], ["Si", 0.3333, 0.0, 0.4289], ["Si", 0.1667, 0.1667, 0.4289], ["Si", 0.3333, 0.5, 0.4289], ["Si", 0.5, 0.8333, 0.4289], ["Si", 0.5, 0.3333, 0.4289], ["Si", 0.6667, 0.6667, 0.4289], ["Si", 0.8333, 0.0, 0.4289], ["Si", 0.6667, 0.1667, 0.4289], ["Si", 0.8333, 0.5, 0.4289], ["Si", 0.0, 0.8333, 0.4289], ["Si", 0.0, 0.3333, 0.4289], ["C", 1.0, 0.5, 0.4154], ["C", 0.1667, 0.8333, 0.4154], ["C", 0.0, 0.0, 0.4154], ["C", 0.1667, 0.3333, 0.4154], ["C", 0.3333, 0.6667, 0.4154], ["C", 0.3333, 0.1667, 0.4154], ["C", 0.5, 0.5, 0.4154], ["C", 0.6667, 0.8333, 0.4154], ["C", 0.5, 1.0, 0.4154], ["C", 0.6667, 0.3333, 0.4154], ["C", 0.8333, 0.6667, 0.4154], ["C", 0.8333, 0.1667, 0.4154], ["Si", 1.0, 0.5, 0.3745], ["Si", 0.1667, 0.8333, 0.3745], ["Si", 0.0, 0.0, 0.3745], ["Si", 0.1667, 0.3333, 0.3745], ["Si", 0.3333, 0.6667, 0.3745], ["Si", 0.3333, 0.1667, 0.3745], ["Si", 0.5, 0.5, 0.3745], ["Si", 0.6667, 0.8333, 0.3745], ["Si", 0.5, 1.0, 0.3745], ["Si", 0.6667, 0.3333, 0.3745], ["Si", 0.8333, 0.6667, 0.3745], ["Si", 0.8333, 0.1667, 0.3745], ["C", 0.1667, 0.6667, 0.3609], ["C", 0.3333, 0.0, 0.3609], ["C", 0.1667, 0.1667, 0.3609], ["C", 0.3333, 0.5, 0.3609], ["C", 0.5, 0.8333, 0.3609], ["C", 0.5, 0.3333, 0.3609], ["C", 0.6667, 0.6667, 0.3609], ["C", 0.8333, 0.0, 0.3609], ["C", 0.6667, 0.1667, 0.3609], ["C", 0.8333, 0.5, 0.3609], ["C", 0.0, 0.8333, 0.3609], ["C", 0.0, 0.3333, 0.3609], ["H", 0.1667, 0.6667, 0.3377], ["H", 0.3333, 0.0, 0.3377], ["H", 0.1667, 0.1667, 0.3377], ["H", 0.3333, 0.5, 0.3377], ["H", 0.5, 0.8333, 0.3377], ["H", 0.5, 0.3333, 0.3377], ["H", 0.6667, 0.6667, 0.3377], ["H", 0.8333, 0.0, 0.3377], ["H", 0.6667, 0.1667, 0.3377], ["H", 0.8333, 0.5, 0.3377], ["H", 0.0, 0.8333, 0.3377], ["H", 0.0, 0.3333, 0.3377], ["Si", 0.9994, 0.5023, 0.0008], ["Si", 0.1607, 0.8333, 0.9998], ["Si", 0.9993, 0.0068, 0.999], ["Si", 0.1649, 0.339, 0.9989], ["Si", 0.3299, 0.6635, 0.0007], ["Si", 0.335, 0.1714, 0.0004], ["Si", 0.4955, 0.4937, 0.9993], ["Si", 0.6595, 0.8359, 0.9984], ["Si", 0.4984, 0.9965, 0.9999], ["Si", 0.667, 0.3357, 0.0015], ["Si", 0.8377, 0.672, 0.9994], ["Si", 0.8304, 0.1722, 0.9984], ["C", 0.1649, 0.6689, 0.0137], ["C", 0.3312, 0.0002, 0.012], ["C", 0.1662, 0.1707, 0.0128], ["C", 0.3333, 0.4993, 0.014], ["C", 0.496, 0.8312, 0.0145], ["C", 0.5006, 0.334, 0.0148], ["C", 0.665, 0.6675, 0.0106], ["C", 0.83, 0.0026, 0.0118], ["C", 0.6634, 0.1658, 0.0137], ["C", 0.8341, 0.5046, 0.0141], ["C", 0.9988, 0.8393, 0.014], ["C", 0.9975, 0.3345, 0.0138], ["Si", 0.1663, 0.6671, 0.0544], ["Si", 0.333, 0.9999, 0.0538], ["Si", 0.1664, 0.1675, 0.0539], ["Si", 0.3334, 0.4996, 0.0543], ["Si", 0.4995, 0.8328, 0.0546], ["Si", 0.5, 0.3335, 0.0549], ["Si", 0.6662, 0.6669, 0.0533], ["Si", 0.8326, 0.0006, 0.0535], ["Si", 0.6663, 0.1662, 0.0543], ["Si", 0.8338, 0.5011, 0.0546], ["Si", 0.9998, 0.8347, 0.0544], ["Si", 0.9995, 0.3332, 0.0542], ["C", 0.1667, 0.5, 0.0679], ["C", 0.3333, 0.8333, 0.0679], ["C", 0.1667, 1.0, 0.0679], ["C", 0.3333, 0.3333, 0.0679], ["C", 0.5, 0.6667, 0.0679], ["C", 0.5, 0.1667, 0.0679], ["C", 0.6667, 0.5, 0.0679], ["C", 0.8333, 0.8333, 0.0679], ["C", 0.6667, 1.0, 0.0679], ["C", 0.8333, 0.3333, 0.0679], ["C", 0.0, 0.6667, 0.0679], ["C", 0.0, 0.1667, 0.0679], ["Si", 0.1667, 0.5, 0.1088], ["Si", 0.3333, 0.8333, 0.1088], ["Si", 0.1667, 1.0, 0.1088], ["Si", 0.3333, 0.3333, 0.1088], ["Si", 0.5, 0.6667, 0.1088], ["Si", 0.5, 0.1667, 0.1088], ["Si", 0.6667, 0.5, 0.1088], ["Si", 0.8333, 0.8333, 0.1088], ["Si", 0.6667, 1.0, 0.1088], ["Si", 0.8333, 0.3333, 0.1088], ["Si", 0.0, 0.6667, 0.1088], ["Si", 0.0, 0.1667, 0.1088], ["C", 0.1667, 0.6667, 0.1224], ["C", 0.3333, 0.0, 0.1224], ["C", 0.1667, 0.1667, 0.1224], ["C", 0.3333, 0.5, 0.1224], ["C", 0.5, 0.8333, 0.1224], ["C", 0.5, 0.3333, 0.1224], ["C", 0.6667, 0.6667, 0.1224], ["C", 0.8333, 0.0, 0.1224], ["C", 0.6667, 0.1667, 0.1224], ["C", 0.8333, 0.5, 0.1224], ["C", 0.0, 0.8333, 0.1224], ["C", 0.0, 0.3333, 0.1224], ["Si", 0.1667, 0.6667, 0.1632], ["Si", 0.3333, 0.0, 0.1632], ["Si", 0.1667, 0.1667, 0.1632], ["Si", 0.3333, 0.5, 0.1632], ["Si", 0.5, 0.8333, 0.1632], ["Si", 0.5, 0.3333, 0.1632], ["Si", 0.6667, 0.6667, 0.1632], ["Si", 0.8333, 0.0, 0.1632], ["Si", 0.6667, 0.1667, 0.1632], ["Si", 0.8333, 0.5, 0.1632], ["Si", 0.0, 0.8333, 0.1632], ["Si", 0.0, 0.3333, 0.1632], ["C", 1.0, 0.5, 0.1767], ["C", 0.1667, 0.8333, 0.1767], ["C", 0.0, 0.0, 0.1767], ["C", 0.1667, 0.3333, 0.1767], ["C", 0.3333, 0.6667, 0.1767], ["C", 0.3333, 0.1667, 0.1767], ["C", 0.5, 0.5, 0.1767], ["C", 0.6667, 0.8333, 0.1767], ["C", 0.5, 1.0, 0.1767], ["C", 0.6667, 0.3333, 0.1767], ["C", 0.8333, 0.6667, 0.1767], ["C", 0.8333, 0.1667, 0.1767], ["Si", 1.0, 0.5, 0.2176], ["Si", 0.1667, 0.8333, 0.2176], ["Si", 0.0, 0.0, 0.2176], ["Si", 0.1667, 0.3333, 0.2176], ["Si", 0.3333, 0.6667, 0.2176], ["Si", 0.3333, 0.1667, 0.2176], ["Si", 0.5, 0.5, 0.2176], ["Si", 0.6667, 0.8333, 0.2176], ["Si", 0.5, 1.0, 0.2176], ["Si", 0.6667, 0.3333, 0.2176], ["Si", 0.8333, 0.6667, 0.2176], ["Si", 0.8333, 0.1667, 0.2176], ["C", 0.1667, 0.6667, 0.2312], ["C", 0.3333, 0.0, 0.2312], ["C", 0.1667, 0.1667, 0.2312], ["C", 0.3333, 0.5, 0.2312], ["C", 0.5, 0.8333, 0.2312], ["C", 0.5, 0.3333, 0.2312], ["C", 0.6667, 0.6667, 0.2312], ["C", 0.8333, 0.0, 0.2312], ["C", 0.6667, 0.1667, 0.2312], ["C", 0.8333, 0.5, 0.2312], ["C", 0.0, 0.8333, 0.2312], ["C", 0.0, 0.3333, 0.2312], ["H", 0.1667, 0.6667, 0.2544], ["H", 0.3333, 0.0, 0.2544], ["H", 0.1667, 0.1667, 0.2544], ["H", 0.3333, 0.5, 0.2544], ["H", 0.5, 0.8333, 0.2544], ["H", 0.5, 0.3333, 0.2544], ["H", 0.6667, 0.6667, 0.2544], ["H", 0.8333, 0.0, 0.2544], ["H", 0.6667, 0.1667, 0.2544], ["H", 0.8333, 0.5, 0.2544], ["H", 0.0, 0.8333, 0.2544], ["H", 0.0, 0.3333, 0.2544], ["O", 0.8949, 0.2352, 0.7984], ["O", 0.1847, 0.1991, 0.6688], ["B", 0.3345, 0.6063, 0.7396], ["O", 0.4174, 0.68, 0.8615], ["B", 0.4244, 0.8125, 0.8592], ["B", 0.9142, 0.9857, 0.83], ["O", 0.9523, 0.2231, 0.8795], ["O", 0.8468, 0.977, 0.7569], ["O", 0.9011, 0.8634, 0.8422], ["O", 0.5648, 0.3053, 0.6921], ["B", 0.6748, 0.4313, 0.6811], ["B", 0.5624, 0.7388, 0.7146], ["O", 0.8005, 0.435, 0.6707], ["B", 0.0402, 0.1747, 0.8908], ["Ti", 0.158, 0.053, 0.6927], ["O", 0.4274, 0.3131, 0.9215], ["B", 0.005, 0.996, 0.9349], ["Ti", 0.832, 0.3538, 0.9445], ["O", 0.6655, 0.5539, 0.6792], ["B", 0.4223, 0.3236, 0.9508], ["Ti", 0.1852, 0.515, 0.9386], ["Ti", 0.6652, 0.6624, 0.6479], ["B", 0.4639, 0.2802, 0.7134], ["O", 0.4798, 0.8925, 0.8346], ["O", 0.4808, 0.4574, 0.9643], ["Ti", 0.4531, 0.2963, 0.7729], ["O", 0.2969, 0.4828, 0.7537], ["O", 0.6618, 0.8151, 0.6259], ["O", 0.4688, 0.9971, 0.7078], ["B", 0.7903, 0.7516, 0.8576], ["B", 0.2252, 0.2329, 0.641], ["O", 0.2737, 0.4538, 0.9118], ["O", 0.5053, 0.526, 0.8761], ["Ti", 0.355, 0.3716, 0.8931], ["O", 0.9765, 0.0178, 0.6253], ["O", 0.1322, 0.8268, 0.9645], ["O", 0.4181, 0.8347, 0.6691], ["B", 0.7861, 0.1207, 0.8146], ["O", 0.1631, 0.3603, 0.9644], ["O", 0.0041, 0.0871, 0.9141], ["O", 0.1682, 0.2203, 0.8752], ["B", 0.0017, 0.7928, 0.952], ["O", 0.834, 0.136, 0.6272], ["B", 0.0538, 0.59, 0.6969], ["O", 0.0013, 0.0253, 0.9637], ["O", 0.739, 0.7471, 0.7805], ["O", 0.3877, 0.2789, 0.8464], ["O", 0.101, 0.6795, 0.6773], ["O", 0.4166, 0.648, 0.7146], ["O", 0.9992, 0.6468, 0.754], ["O", 0.8411, 0.993, 0.6666], ["O", 0.1795, 0.3865, 0.817], ["O", 0.0205, 0.4999, 0.7187], ["O", 0.0175, 0.0134, 0.7199], ["B", 0.8819, 0.0494, 0.6397], ["B", 0.0205, 0.5353, 0.7479], ["B", 0.4165, 0.8301, 0.6397], ["O", 0.7822, 0.3785, 0.7893], ["Ti", 0.1615, 0.3423, 0.7775], ["O", 0.6846, 0.3479, 0.9667], ["B", 0.316, 0.8165, 0.762], ["O", 0.2823, 0.9532, 0.6752], ["B", 0.8155, 0.4194, 0.6418], ["O", 0.2685, 0.6842, 0.749], ["O", 0.3055, 0.1797, 0.6271], ["O", 0.7131, 0.0459, 0.701], ["O", 0.6423, 0.1202, 0.7431], ["O", 0.3522, 0.6976, 0.6265], ["B", 0.0709, 0.7765, 0.769], ["O", 0.0111, 0.4341, 0.7684], ["O", 0.317, 0.6497, 0.966], ["B", 0.4888, 0.2349, 0.8468], ["O", 0.4597, 0.9108, 0.7648], ["O", 0.056, 0.2029, 0.7517], ["O", 0.4462, 0.0964, 0.838], ["O", 0.9971, 0.4999, 0.9649], ["B", 0.7305, 0.948, 0.6854], ["O", 0.6257, 0.3268, 0.8557], ["B", 0.3923, 0.9297, 0.6836], ["O", 0.949, 0.4725, 0.6284], ["B", 0.7428, 0.8369, 0.7588], ["O", 0.687, 0.345, 0.6265], ["O", 0.8111, 0.6654, 0.6267], ["O", 0.6348, 0.8455, 0.9634], ["Ti", 0.7743, 0.4609, 0.8771], ["O", 0.6416, 0.797, 0.6888], ["O", 0.923, 0.4248, 0.8688], ["B", 0.5391, 0.8829, 0.9508], ["O", 0.5929, 0.4285, 0.7957], ["O", 0.379, 0.8608, 0.8816], ["O", 0.4942, 0.8439, 0.9232], ["O", 0.0018, 0.8697, 0.9278], ["O", 0.4677, 0.1354, 0.7734], ["O", 0.0512, 0.0858, 0.8219], ["B", 0.5235, 0.0593, 0.7615], ["O", 0.05, 0.8916, 0.6689], ["B", 0.736, 0.4732, 0.7967], ["B", 0.6093, 0.0529, 0.7168], ["O", 0.5009, 0.9742, 0.9649], ["O", 0.3286, 0.1649, 0.7134], ["O", 0.4825, 0.9631, 0.626], ["O", 0.5165, 0.5203, 0.6272], ["Ti", 0.2106, 0.2482, 0.8318], ["O", 0.824, 0.1946, 0.9633], ["O", 0.6274, 0.7761, 0.7406], ["O", 0.7473, 0.3913, 0.9128], ["O", 0.6674, 0.7612, 0.8596], ["B", 0.5294, 0.0365, 0.8312], ["O", 0.2373, 0.6818, 0.9166], ["O", 0.5078, 0.3714, 0.7371], ["O", 0.2792, 0.2604, 0.7887], ["O", 0.1827, 0.3197, 0.6267], ["O", 0.9941, 0.3932, 0.9164], ["O", 0.3509, 0.1936, 0.9653], ["B", 0.9589, 0.3508, 0.8879], ["O", 0.8356, 0.6129, 0.8032], ["O", 0.8097, 0.6437, 0.868], ["O", 0.2172, 0.8542, 0.7705], ["O", 0.9915, 0.8318, 0.7801], ["O", 0.8017, 0.0103, 0.825], ["O", 0.8704, 0.6943, 0.9641], ["B", 0.8903, 0.35, 0.7866], ["B", 0.5298, 0.6557, 0.8661], ["B", 0.3652, 0.7939, 0.9084], ["O", 0.164, 0.8317, 0.6296], ["B", 0.1511, 0.8618, 0.6584], ["O", 0.6604, 0.1221, 0.8177], ["B", 0.8531, 0.7331, 0.789], ["B", 0.9752, 0.0633, 0.7428]]}, "structure_after_r2scan": {"lattice_angstrom": [[9.228, 5.328, 0.0], [-9.228, 5.328, 0.0], [0.0, 0.0, 46.283]], "sites_fractional": [["Si", 0.992, 0.4952, 0.5933], ["Si", 0.1665, 0.8338, 0.5939], ["Si", 0.9968, 0.0026, 0.5904], ["Si", 0.1695, 0.3318, 0.5918], ["Si", 0.3361, 0.6701, 0.5918], ["Si", 0.3292, 0.168, 0.592], ["Si", 0.5024, 0.5026, 0.5919], ["Si", 0.6659, 0.8298, 0.5912], ["Si", 0.4988, 0.9948, 0.5912], ["Si", 0.6691, 0.3342, 0.5917], ["Si", 0.8307, 0.6663, 0.5914], ["Si", 0.8335, 0.1611, 0.5917], ["C", 0.1634, 0.6644, 0.5806], ["C", 0.3325, 0.0007, 0.5797], ["C", 0.1652, 0.166, 0.577], ["C", 0.3339, 0.5014, 0.5792], ["C", 0.5008, 0.832, 0.577], ["C", 0.4999, 0.3328, 0.5795], ["C", 0.6664, 0.6655, 0.5771], ["C", 0.8298, 0.9967, 0.5769], ["C", 0.6667, 0.1649, 0.5795], ["C", 0.8327, 0.501, 0.5778], ["C", 0.0006, 0.8344, 0.5798], ["C", 0.0005, 0.3325, 0.5798], ["Si", 0.1655, 0.666, 0.5386], ["Si", 0.3328, 0.0001, 0.5382], ["Si", 0.1663, 0.1665, 0.5371], ["Si", 0.3336, 0.5005, 0.5379], ["Si", 0.5006, 0.833, 0.5372], ["Si", 0.5001, 0.3334, 0.5381], ["Si", 0.6665, 0.6664, 0.5372], ["Si", 0.8322, 0.9991, 0.537], ["Si", 0.6667, 0.166, 0.538], ["Si", 0.8333, 0.5004, 0.5375], ["Si", 0.0003, 0.8334, 0.5381], ["Si", 0.0003, 0.3332, 0.5382], ["C", 0.1667, 0.5, 0.5242], ["C", 0.3333, 0.8333, 0.5242], ["C", 0.1667, 1.0, 0.5242], ["C", 0.3333, 0.3333, 0.5242], ["C", 0.5, 0.6667, 0.5242], ["C", 0.5, 0.1667, 0.5242], ["C", 0.6667, 0.5, 0.5242], ["C", 0.8333, 0.8333, 0.5242], ["C", 0.6667, 1.0, 0.5242], ["C", 0.8333, 0.3333, 0.5242], ["C", 0.0, 0.6667, 0.5242], ["C", 0.0, 0.1667, 0.5242], ["Si", 0.1667, 0.5, 0.4833], ["Si", 0.3333, 0.8333, 0.4833], ["Si", 0.1667, 1.0, 0.4833], ["Si", 0.3333, 0.3333, 0.4833], ["Si", 0.5, 0.6667, 0.4833], ["Si", 0.5, 0.1667, 0.4833], ["Si", 0.6667, 0.5, 0.4833], ["Si", 0.8333, 0.8333, 0.4833], ["Si", 0.6667, 1.0, 0.4833], ["Si", 0.8333, 0.3333, 0.4833], ["Si", 0.0, 0.6667, 0.4833], ["Si", 0.0, 0.1667, 0.4833], ["C", 0.1667, 0.6667, 0.4697], ["C", 0.3333, 0.0, 0.4697], ["C", 0.1667, 0.1667, 0.4697], ["C", 0.3333, 0.5, 0.4697], ["C", 0.5, 0.8333, 0.4697], ["C", 0.5, 0.3333, 0.4697], ["C", 0.6667, 0.6667, 0.4697], ["C", 0.8333, 0.0, 0.4697], ["C", 0.6667, 0.1667, 0.4697], ["C", 0.8333, 0.5, 0.4697], ["C", 0.0, 0.8333, 0.4697], ["C", 0.0, 0.3333, 0.4697], ["Si", 0.1667, 0.6667, 0.4289], ["Si", 0.3333, 0.0, 0.4289], ["Si", 0.1667, 0.1667, 0.4289], ["Si", 0.3333, 0.5, 0.4289], ["Si", 0.5, 0.8333, 0.4289], ["Si", 0.5, 0.3333, 0.4289], ["Si", 0.6667, 0.6667, 0.4289], ["Si", 0.8333, 0.0, 0.4289], ["Si", 0.6667, 0.1667, 0.4289], ["Si", 0.8333, 0.5, 0.4289], ["Si", 0.0, 0.8333, 0.4289], ["Si", 0.0, 0.3333, 0.4289], ["C", 1.0, 0.5, 0.4154], ["C", 0.1667, 0.8333, 0.4154], ["C", 0.0, 0.0, 0.4154], ["C", 0.1667, 0.3333, 0.4154], ["C", 0.3333, 0.6667, 0.4154], ["C", 0.3333, 0.1667, 0.4154], ["C", 0.5, 0.5, 0.4154], ["C", 0.6667, 0.8333, 0.4154], ["C", 0.5, 1.0, 0.4154], ["C", 0.6667, 0.3333, 0.4154], ["C", 0.8333, 0.6667, 0.4154], ["C", 0.8333, 0.1667, 0.4154], ["Si", 1.0, 0.5, 0.3745], ["Si", 0.1667, 0.8333, 0.3745], ["Si", 0.0, 0.0, 0.3745], ["Si", 0.1667, 0.3333, 0.3745], ["Si", 0.3333, 0.6667, 0.3745], ["Si", 0.3333, 0.1667, 0.3745], ["Si", 0.5, 0.5, 0.3745], ["Si", 0.6667, 0.8333, 0.3745], ["Si", 0.5, 1.0, 0.3745], ["Si", 0.6667, 0.3333, 0.3745], ["Si", 0.8333, 0.6667, 0.3745], ["Si", 0.8333, 0.1667, 0.3745], ["C", 0.1667, 0.6667, 0.3609], ["C", 0.3333, 0.0, 0.3609], ["C", 0.1667, 0.1667, 0.3609], ["C", 0.3333, 0.5, 0.3609], ["C", 0.5, 0.8333, 0.3609], ["C", 0.5, 0.3333, 0.3609], ["C", 0.6667, 0.6667, 0.3609], ["C", 0.8333, 0.0, 0.3609], ["C", 0.6667, 0.1667, 0.3609], ["C", 0.8333, 0.5, 0.3609], ["C", 0.0, 0.8333, 0.3609], ["C", 0.0, 0.3333, 0.3609], ["H", 0.1667, 0.6667, 0.3377], ["H", 0.3333, 0.0, 0.3377], ["H", 0.1667, 0.1667, 0.3377], ["H", 0.3333, 0.5, 0.3377], ["H", 0.5, 0.8333, 0.3377], ["H", 0.5, 0.3333, 0.3377], ["H", 0.6667, 0.6667, 0.3377], ["H", 0.8333, 0.0, 0.3377], ["H", 0.6667, 0.1667, 0.3377], ["H", 0.8333, 0.5, 0.3377], ["H", 0.0, 0.8333, 0.3377], ["H", 0.0, 0.3333, 0.3377], ["Si", 0.0012, 0.5005, 0.0011], ["Si", 0.1624, 0.8313, 0.0003], ["Si", 0.0025, 0.0055, 0.9991], ["Si", 0.1674, 0.337, 0.9999], ["Si", 0.3318, 0.6627, 0.0014], ["Si", 0.3368, 0.1703, 0.0009], ["Si", 0.498, 0.4936, 0.0002], ["Si", 0.6607, 0.8341, 0.9988], ["Si", 0.4995, 0.9952, 0.0001], ["Si", 0.6699, 0.3343, 0.0014], ["Si", 0.8387, 0.6704, 0.9996], ["Si", 0.8322, 0.1692, 0.9993], ["C", 0.1662, 0.6672, 0.0139], ["C", 0.3325, 0.999, 0.0121], ["C", 0.1681, 0.1692, 0.0131], ["C", 0.3353, 0.4987, 0.0144], ["C", 0.4975, 0.8305, 0.0147], ["C", 0.5033, 0.333, 0.015], ["C", 0.6668, 0.667, 0.0109], ["C", 0.8323, 0.0005, 0.0117], ["C", 0.6648, 0.1643, 0.0137], ["C", 0.8358, 0.5033, 0.014], ["C", 0.0002, 0.838, 0.014], ["C", 0.9991, 0.333, 0.014], ["Si", 0.1663, 0.6666, 0.0546], ["Si", 0.3331, 0.9996, 0.0539], ["Si", 0.1667, 0.1672, 0.0541], ["Si", 0.3337, 0.4995, 0.0546], ["Si", 0.4996, 0.8326, 0.0547], ["Si", 0.5006, 0.3332, 0.0549], ["Si", 0.6666, 0.6668, 0.0535], ["Si", 0.833, 0.0001, 0.0536], ["Si", 0.6662, 0.1659, 0.0543], ["Si", 0.834, 0.5009, 0.0545], ["Si", 0.9999, 0.8344, 0.0544], ["Si", 0.9996, 0.333, 0.0544], ["C", 0.1667, 0.5, 0.0679], ["C", 0.3333, 0.8333, 0.0679], ["C", 0.1667, 1.0, 0.0679], ["C", 0.3333, 0.3333, 0.0679], ["C", 0.5, 0.6667, 0.0679], ["C", 0.5, 0.1667, 0.0679], ["C", 0.6667, 0.5, 0.0679], ["C", 0.8333, 0.8333, 0.0679], ["C", 0.6667, 1.0, 0.0679], ["C", 0.8333, 0.3333, 0.0679], ["C", 0.0, 0.6667, 0.0679], ["C", 0.0, 0.1667, 0.0679], ["Si", 0.1667, 0.5, 0.1088], ["Si", 0.3333, 0.8333, 0.1088], ["Si", 0.1667, 1.0, 0.1088], ["Si", 0.3333, 0.3333, 0.1088], ["Si", 0.5, 0.6667, 0.1088], ["Si", 0.5, 0.1667, 0.1088], ["Si", 0.6667, 0.5, 0.1088], ["Si", 0.8333, 0.8333, 0.1088], ["Si", 0.6667, 1.0, 0.1088], ["Si", 0.8333, 0.3333, 0.1088], ["Si", 0.0, 0.6667, 0.1088], ["Si", 0.0, 0.1667, 0.1088], ["C", 0.1667, 0.6667, 0.1224], ["C", 0.3333, 0.0, 0.1224], ["C", 0.1667, 0.1667, 0.1224], ["C", 0.3333, 0.5, 0.1224], ["C", 0.5, 0.8333, 0.1224], ["C", 0.5, 0.3333, 0.1224], ["C", 0.6667, 0.6667, 0.1224], ["C", 0.8333, 0.0, 0.1224], ["C", 0.6667, 0.1667, 0.1224], ["C", 0.8333, 0.5, 0.1224], ["C", 0.0, 0.8333, 0.1224], ["C", 0.0, 0.3333, 0.1224], ["Si", 0.1667, 0.6667, 0.1632], ["Si", 0.3333, 0.0, 0.1632], ["Si", 0.1667, 0.1667, 0.1632], ["Si", 0.3333, 0.5, 0.1632], ["Si", 0.5, 0.8333, 0.1632], ["Si", 0.5, 0.3333, 0.1632], ["Si", 0.6667, 0.6667, 0.1632], ["Si", 0.8333, 0.0, 0.1632], ["Si", 0.6667, 0.1667, 0.1632], ["Si", 0.8333, 0.5, 0.1632], ["Si", 0.0, 0.8333, 0.1632], ["Si", 0.0, 0.3333, 0.1632], ["C", 1.0, 0.5, 0.1767], ["C", 0.1667, 0.8333, 0.1767], ["C", 0.0, 0.0, 0.1767], ["C", 0.1667, 0.3333, 0.1767], ["C", 0.3333, 0.6667, 0.1767], ["C", 0.3333, 0.1667, 0.1767], ["C", 0.5, 0.5, 0.1767], ["C", 0.6667, 0.8333, 0.1767], ["C", 0.5, 1.0, 0.1767], ["C", 0.6667, 0.3333, 0.1767], ["C", 0.8333, 0.6667, 0.1767], ["C", 0.8333, 0.1667, 0.1767], ["Si", 1.0, 0.5, 0.2176], ["Si", 0.1667, 0.8333, 0.2176], ["Si", 0.0, 0.0, 0.2176], ["Si", 0.1667, 0.3333, 0.2176], ["Si", 0.3333, 0.6667, 0.2176], ["Si", 0.3333, 0.1667, 0.2176], ["Si", 0.5, 0.5, 0.2176], ["Si", 0.6667, 0.8333, 0.2176], ["Si", 0.5, 1.0, 0.2176], ["Si", 0.6667, 0.3333, 0.2176], ["Si", 0.8333, 0.6667, 0.2176], ["Si", 0.8333, 0.1667, 0.2176], ["C", 0.1667, 0.6667, 0.2312], ["C", 0.3333, 0.0, 0.2312], ["C", 0.1667, 0.1667, 0.2312], ["C", 0.3333, 0.5, 0.2312], ["C", 0.5, 0.8333, 0.2312], ["C", 0.5, 0.3333, 0.2312], ["C", 0.6667, 0.6667, 0.2312], ["C", 0.8333, 0.0, 0.2312], ["C", 0.6667, 0.1667, 0.2312], ["C", 0.8333, 0.5, 0.2312], ["C", 0.0, 0.8333, 0.2312], ["C", 0.0, 0.3333, 0.2312], ["H", 0.1667, 0.6667, 0.2544], ["H", 0.3333, 0.0, 0.2544], ["H", 0.1667, 0.1667, 0.2544], ["H", 0.3333, 0.5, 0.2544], ["H", 0.5, 0.8333, 0.2544], ["H", 0.5, 0.3333, 0.2544], ["H", 0.6667, 0.6667, 0.2544], ["H", 0.8333, 0.0, 0.2544], ["H", 0.6667, 0.1667, 0.2544], ["H", 0.8333, 0.5, 0.2544], ["H", 0.0, 0.8333, 0.2544], ["H", 0.0, 0.3333, 0.2544], ["O", 0.9364, 0.2281, 0.8031], ["O", 0.2004, 0.2071, 0.6695], ["B", 0.3834, 0.6078, 0.7418], ["O", 0.4456, 0.6542, 0.8617], ["B", 0.4486, 0.7844, 0.8589], ["B", 0.9564, 0.9772, 0.8339], ["O", 0.0167, 0.2345, 0.8785], ["O", 0.8758, 0.9736, 0.7604], ["O", 0.942, 0.8565, 0.847], ["O", 0.5791, 0.3072, 0.6946], ["B", 0.6819, 0.431, 0.6817], ["B", 0.6168, 0.7368, 0.715], ["O", 0.8072, 0.4373, 0.6707], ["B", 0.0993, 0.1826, 0.8902], ["Ti", 0.1737, 0.0606, 0.6931], ["O", 0.4606, 0.3192, 0.9234], ["B", 0.0304, 0.9987, 0.9353], ["Ti", 0.8387, 0.3443, 0.945], ["O", 0.6648, 0.549, 0.6791], ["B", 0.4372, 0.3252, 0.9523], ["Ti", 0.1914, 0.5097, 0.9403], ["Ti", 0.6686, 0.6595, 0.6476], ["B", 0.4803, 0.2675, 0.7167], ["O", 0.5191, 0.8685, 0.8354], ["O", 0.4875, 0.4584, 0.9652], ["Ti", 0.4917, 0.2838, 0.7805], ["O", 0.3437, 0.4765, 0.7526], ["O", 0.6697, 0.8179, 0.6266], ["O", 0.4885, 0.0039, 0.7075], ["B", 0.8259, 0.739, 0.86], ["B", 0.2315, 0.2351, 0.641], ["O", 0.3007, 0.4615, 0.9142], ["O", 0.5283, 0.4935, 0.871], ["Ti", 0.3864, 0.3826, 0.8967], ["O", 0.9842, 0.0213, 0.6252], ["O", 0.1332, 0.8196, 0.9651], ["O", 0.4423, 0.8404, 0.6692], ["B", 0.8273, 0.1101, 0.818], ["O", 0.1685, 0.3577, 0.9652], ["O", 0.0658, 0.1026, 0.9143], ["O", 0.2307, 0.2262, 0.8747], ["B", 0.0038, 0.7865, 0.9524], ["O", 0.8391, 0.1383, 0.627], ["B", 0.0923, 0.5728, 0.7024], ["O", 0.0123, 0.0246, 0.9636], ["O", 0.789, 0.7463, 0.7834], ["O", 0.4358, 0.2493, 0.8302], ["O", 0.1324, 0.6636, 0.6835], ["O", 0.4714, 0.6672, 0.7182], ["O", 0.047, 0.6424, 0.7577], ["O", 0.8639, 0.0154, 0.6672], ["O", 0.2289, 0.3808, 0.8157], ["O", 0.0617, 0.483, 0.7243], ["O", 0.0297, 0.0115, 0.7201], ["B", 0.892, 0.0565, 0.6392], ["B", 0.0632, 0.5271, 0.7527], ["B", 0.4302, 0.8318, 0.6397], ["O", 0.829, 0.3765, 0.796], ["Ti", 0.2041, 0.3369, 0.7757], ["O", 0.693, 0.3449, 0.9664], ["B", 0.3645, 0.8159, 0.7637], ["O", 0.3044, 0.9597, 0.6742], ["B", 0.8215, 0.4223, 0.6419], ["O", 0.316, 0.678, 0.754], ["O", 0.3077, 0.1777, 0.6272], ["O", 0.7275, 0.0313, 0.7048], ["O", 0.6621, 0.1307, 0.7429], ["O", 0.3589, 0.6986, 0.6269], ["B", 0.1198, 0.7761, 0.7709], ["O", 0.0562, 0.4326, 0.7743], ["O", 0.3202, 0.6482, 0.9666], ["B", 0.532, 0.2152, 0.843], ["O", 0.5083, 0.9115, 0.7655], ["O", 0.0734, 0.2051, 0.7513], ["O", 0.4916, 0.0719, 0.8447], ["O", 0.0012, 0.4949, 0.9648], ["B", 0.7544, 0.9507, 0.6859], ["O", 0.6607, 0.3227, 0.8521], ["B", 0.4132, 0.9346, 0.6831], ["O", 0.9545, 0.4755, 0.6284], ["B", 0.7908, 0.8271, 0.76], ["O", 0.692, 0.3459, 0.6268], ["O", 0.8148, 0.6631, 0.627], ["O", 0.6332, 0.841, 0.9638], ["Ti", 0.8026, 0.4461, 0.8764], ["O", 0.6782, 0.7991, 0.6879], ["O", 0.9526, 0.4124, 0.8694], ["B", 0.5374, 0.8779, 0.9512], ["O", 0.6482, 0.4419, 0.7954], ["O", 0.3856, 0.8248, 0.8791], ["O", 0.4921, 0.8369, 0.9236], ["O", 0.0096, 0.8657, 0.9281], ["O", 0.5151, 0.1274, 0.7821], ["O", 0.0932, 0.0753, 0.825], ["B", 0.563, 0.0608, 0.7644], ["O", 0.0711, 0.8985, 0.6689], ["B", 0.7866, 0.4778, 0.7998], ["B", 0.6262, 0.0531, 0.7175], ["O", 0.5013, 0.9711, 0.965], ["O", 0.3402, 0.1616, 0.7144], ["O", 0.4896, 0.9643, 0.626], ["O", 0.5179, 0.5195, 0.6274], ["Ti", 0.2564, 0.2402, 0.8299], ["O", 0.8283, 0.1879, 0.9639], ["O", 0.7018, 0.7521, 0.7378], ["O", 0.7587, 0.3732, 0.9113], ["O", 0.6973, 0.7393, 0.8595], ["B", 0.5689, 0.0131, 0.834], ["O", 0.2353, 0.6705, 0.9165], ["O", 0.5282, 0.3331, 0.7432], ["O", 0.2964, 0.2356, 0.7852], ["O", 0.1868, 0.3201, 0.6269], ["O", 0.0061, 0.3737, 0.9178], ["O", 0.356, 0.1942, 0.9658], ["B", 0.9929, 0.3428, 0.8887], ["O", 0.889, 0.6166, 0.8071], ["O", 0.8451, 0.6342, 0.8717], ["O", 0.2664, 0.8562, 0.7714], ["O", 0.0408, 0.8315, 0.7822], ["O", 0.8453, 0.0034, 0.8296], ["O", 0.8716, 0.6904, 0.9643], ["B", 0.9355, 0.3465, 0.7922], ["B", 0.5593, 0.6304, 0.8637], ["B", 0.3661, 0.7757, 0.9076], ["O", 0.1771, 0.8357, 0.6293], ["B", 0.1773, 0.8848, 0.6564], ["O", 0.6978, 0.1036, 0.8202], ["B", 0.9034, 0.733, 0.7917], ["B", 0.9936, 0.0634, 0.7435]]}, "definitions": "The barrier for holes is the channel's valence edge less the insulator's, and that for electrons is the insulator's conduction edge less the channel's. By our own rule, the glass's valence edge passes over one filled level for every 20 anions, which in oxides usually puts it 0.2 to 0.7 eV under the highest, and with nitrogen can put it further. Its conduction edge passes over up to as many empty levels that are spread over fewer than ten atoms.", "run_times": ["r²SCAN and HSE06 on the channel's crystal (8 atoms): 8 s on 16 vCPUs (Intel Xeon).", "melt, quench and vibrations of the glass with PET-MAD, 6 runs (130 atoms): 1,421 to 1,975 s each on 4 vCPUs (Intel Xeon).", "r²SCAN relaxation of the glass in the DFT code, 6 runs (130 atoms): 247 to 1,695 s each on 16 vCPUs (AMD EPYC, Intel Xeon).", "levels of the glass in the DFT code, once with HSE06 and twice with dielectric-dependent PBE0, 6 runs (130 atoms): 277 to 676 s each on 16 vCPUs (AMD EPYC).", "melt and quench of the insulator on the channel with PET-MAD, 10 runs (297 atoms): 722 to 1,827 s each on 16 vCPUs (AMD EPYC, Intel Xeon).", "r²SCAN relaxation of the stack in the DFT code, 10 runs (393 atoms): 188 to 822 s each on 16 vCPUs (AMD EPYC, Intel Xeon)."]}